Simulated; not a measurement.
{"formula": "ScWB3", "space_group": "Cmcm", "property": "Bader charges", "method": {"name": "r²SCAN, with Bader's analysis of the density", "program": "our DFT code", "known_error": "In our tests on over 100 crystals, our DFT code's and VASP's mean charges of an element differed by 0.01 e in the median, and by about 0.3 e at most, in perchlorates, where our DFT code's match a calculation with all the electrons."}, "notes": ["Sites are numbered by element in the order of the structure's list, and are given only where an element's atoms differ by 0.05 e or more.", "A Bader charge is not an oxidation state: in a salt it's usually smaller, and in an alloy it also counts how the atoms share the space.", "Our own script averages the atoms' charges, and gives any maximum of the density on a bond between two like atoms of a non-metal or metalloid to those atoms.", "Electrons between the atoms, as in an electride, count as an atom's unless the density has a maximum there.", "The values leave out spin–orbit coupling."], "structure": {"cell": {"a": 3.326, "b": 19.226, "c": 3.105}, "sites": [["Sc", "4c", 0, 0.0712, 0.25], ["W", "4c", 0, 0.794, 0.25], ["B", "4c", 0, 0.3821, 0.25], ["B", "4c", 0, 0.4766, 0.25], ["B", "4c", 0, 0.668, 0.25]], "relaxed_in": "r²SCAN", "starting_structure": "a calculated one from the Open Quantum Materials Database"}, "values": {"mean_charges_e": {"Sc": 1.56, "W": 0.78, "B": -0.78}, "charges_of_unlike_sites_e": {"B1": -0.75, "B2": -0.75, "B3": -0.84}, "mean_basin_volumes_Å3": {"Sc": 8.7, "W": 13.7, "B": 9.1}}, "ground_state": {"method": "r²SCAN", "program": "our DFT code", "energy_above_hull_meV_per_atom": 39, "magnetic_order": "none"}, "run_times": {"this_property": ["Our DFT code, r²SCAN single point with Bader charges (10 atoms, 900 k-points): 32 s on 4 vCPUs (AMD EPYC)."]}}